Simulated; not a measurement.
{"formula": "Sr2ScNi9", "space_group": "R-3m", "property": "Bader charges", "method": {"name": "r²SCAN, with Bader's analysis of the density", "program": "our DFT code", "known_error": "In our tests on over 100 crystals, our DFT code's and VASP's mean charges of an element differed by 0.01 e in the median, and by about 0.3 e at most, in perchlorates, where our DFT code's match a calculation with all the electrons."}, "notes": ["Sites are numbered by element in the order of the structure's list, and are given only where an element's atoms differ by 0.05 e or more.", "A Bader charge is not an oxidation state: in a salt it's usually smaller, and in an alloy it also counts how the atoms share the space.", "Our own script averages the atoms' charges, and gives any maximum of the density on a bond between two like atoms of a non-metal or metalloid to those atoms.", "Electrons between the atoms, as in an electride, count as an atom's unless the density has a maximum there.", "The remaining notes are on the crystal's structure and ground state.", "r²SCAN can give a metal moments that are too large, or that the real one lacks, and can choose the wrong order."], "caution": "The crystal's structure or ground state is in some doubt; see the notes after the results.", "values": {"mean_charges_e": {"Sr": 1.16, "Sc": 1.67, "Ni": -0.44}, "charges_of_unlike_sites_e": {"Ni1": -0.62, "Ni2": -0.34, "Ni3": -0.45}, "mean_basin_volumes_Å3": {"Sr": 16.0, "Sc": 11.4, "Ni": 14.5}}, "structure": {"cell": {"a": 4.908, "c": 25.012}, "sites": [["Sr", "6c", 0, 0, 0.1392], ["Sc", "3a", 0, 0, 0], ["Ni", "3b", 0, 0, 0.5], ["Ni", "6c", 0, 0, 0.3325], ["Ni", "18h", 0.1653, 0.8347, 0.4094]], "relaxed_in": "r²SCAN", "starting_structure": "a calculated one from the Alexandria database"}, "ground_state": {"method": "r²SCAN", "program": "our DFT code", "energy_above_hull_meV_per_atom": 107, "magnetic_order": "ferromagnetic", "kind_of_order_is_decided_in_this_method": false}, "notes_on_the_results": {"notes": ["The remaining notes are on the crystal's structure and ground state.", "The magnetic order is undecided, since the lowest states are too close to rank with confidence."]}, "run_times": {"this_property": ["Our DFT code, r²SCAN single point with Bader charges (12 atoms, 512 k-points, spin-polarised): 58 s on 16 vCPUs (Intel Xeon)."]}}